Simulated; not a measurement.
{"subject": "A step of wet etching: the Ga–P bond of GaCl₂(H₂O)–PH₂, attacked in water by H₃O⁺ (hydrolysis), with 3 further water molecules", "context": "The cluster is a free molecule that stands for one site of GaP, with no lattice to hold it. A metal starts with at most four neighbours here, fewer than it has in many solids, and so may react far more easily than its film. Its levels include its uptake of water, which is taken to be fast, so they aren't like for like with a nonmetal's. It can take up only the case's own few waters, which it shares with any second metal, so it may still have too few. The etchant is met in acid baths. Clusters and etchants are crossed systematically, so this needn't be a workable etch, and one step's rate isn't a film's etch rate.", "cluster_smiles": "[OH2]->[Ga:1]([Cl])([Cl])[PH2:2]", "etchant_smiles": "[OH3+:3]", "numbered_atoms": "1 is the centre, 2 leaves it, and 3 or an atom like it attacks. Protons on N, O, S and halogens are free to move, so the names are of the starting forms.", "total_charge": 1, "method": {"search": "A learned potential (OrbMol-v2), with a correction for the solvent that we fitted to DFT, searched at random for the complexes, intermediates and saddles, with protons passing directly or by way of the other molecules. It kept only paths on which the named etchant breaks the named bond, though a water may bind the centre too, and which leave the cluster's other bonds whole. So an attack by another of the molecules, on another bond or on a capping group may be faster. Most of that search ran on a quicker network that we taught to copy the potential, which then refined the lowest. A second search tried more of the waters on each metal, and other ways of sharing them and their protons, at the minima and saddles of the likelier paths, and a third did so again at those that then seemed to decide the barrier. DFT converged those that seemed clearly lower, and ωB97M-V chose among them. B3LYP-D4 binds each of a metal's ligands about 10 kJ/mol more weakly than ωB97M-V. That, and its liking for H₃O⁺, were then allowed for in choosing those forms, the paths and the side wells. All structures are closed shells, so no path by way of radicals, or of the solid's own electrons and holes, was searched.", "structures_and_vibrations": "B3LYP-D4 in PySCF, in a C-PCM continuum of water with SMD's radii (but at least 2 Å for metals), then converged the lowest candidates, followed each saddle downhill to both its ends by relaxations in short steps, and gave the vibrations, by differences of its forces. Its basis is def2-SVP on H to F, and def2-TZVP on heavier atoms without the main groups' f functions, with diffuse functions on N, chalcogens and halogens. Every structure, vibration and energy here is from DFT or beyond. ", "energies": "Final energies are single points by PySCF, in the def2-TZVPD basis with density fitting, in SMD's continuum of water at 25 °C, with SMD18's radii for Br and I and at least 2 Å for each metal. Elements past Kr have def2's scalar-relativistic core potentials, and there is no other relativity, no spin–orbit coupling and no counterpoise correction. The second continuum is C-PCM, with 1.2 times the van der Waals radii (1.32 Å for H, and at least 2.4 Å for metals) and no surface tensions. The values in a vacuum are on the same structures. There most ions with two or more negative charges don't bind their last electrons, which only the basis holds in. CCSD(T) is a composite estimate of its basis limit in a vacuum, with ωB97M-V's solvation energy added: Hartree–Fock in quadruple zeta, MP2's correlation extrapolated from triple and quadruple zeta (both by PySCF), and Psi4's DLPNO-CCSD(T) less its local MP2 in triple zeta, with its normal cut-offs, but for a tight one on pairs and looser ones on triples. The bases are jun-cc-pV(n+d)Z for H, B to F and Al to Cl, cc-pwCVnZ for the d block, and aug-cc-pwCVnZ less its highest diffuse shell for the heavier p block, with core potentials from Cu on. The d block's outer cores and the heavier p block's d shells are correlated, and other cores are frozen. On 14 small reactions of ours, the local approximation was 0.014 eV (0.6% of their mean size) from canonical CCSD(T) on average, and at most 0.04 eV (3%), and bound every complex a little too weakly.", "charges_and_bond_orders": "Charges, Wiberg's bond orders (both in intrinsic atomic orbitals) and frontier levels are ωB97M-V's in SMD. Atoms are numbered by their lines in that point's own structure, and angles are in degrees.", "free_energies": "A free energy adds to each method's energy the zero-point and thermal terms of a rigid rotor and harmonic oscillator, with Grimme's free-rotor entropy for soft modes, at 1 mol/L. Each state is the lowest arrangement that was found for it, with no symmetry number or entropy of conformers, so values are for one bond. Changes of conformer and of hydrogen bonds, the moves of protons away from an intermediate's centre or within the reactants' and products' complexes, and a metal's uptake of water are all taken to be fast.", "barriers_and_rates": "The barrier is the largest rise in free energy along the path, from the separate reactants, their complex, or any intermediate that is reached before that rise's top. B3LYP-D4, with estimated thermal terms, judges which minima off the path are so reached. But where such a minimum seemed deep enough to raise the barrier, and its way in lay within about 30 kJ/mol of that top, ωB97M-V at 25 °C settles it for all methods. Every method's barrier is along the path that is lowest by ωB97M-V, which needn't be its own lowest. Rates are Eyring's, with no tunnelling or recrossing. The continuum is that of pure water at 25 °C at every temperature, which is a rough stand-in for a hot or concentrated bath, and its own entropy is counted in the energy. Bringing molecules together costs a gas's entropy here, so a barrier from the separate reactants probably grows too fast with temperature, by roughly 15 kJ/mol in 100 K, and these rates give no reliable activation energy."}, "known_errors": "These calculations missed their check against measurements, in every method. On 31 measured rates of molecules in water, ωB97M-V's barriers are 13 kJ/mol (17%) off on average, which is over a hundredfold in rate. It orders 49 of 53 clearly different pairs of molecules' rates rightly, but its differences are about as far off as the measured ones are large. Against 19 etch rates of Si, Ge and their compounds, each taken as one site's barrier, it's 27 kJ/mol (30%) off, and orders only 16 of 21 clear pairs rightly, so it doesn't predict selectivities. Its 22 activation energies are 30 kJ/mol (51%) too low on average. No molecule tested an oxidation, fluoride's attack on Si, or any bond of Si or Ge but Si–O, and nothing tested HfO₂, ZrO₂, a low-k film or any III–V compound but AlN. For metals, ωB97M-V's barriers are 15 kJ/mol (29%) too low on average for eight exchanges on dissolved Al and Ga. Against nine etch rates of metals' oxides they are 44 (54%) too low, and order only 8 of 14 clear pairs rightly. Water's own path also runs in such a bath, so a barrier above water's doesn't mean that this etchant slows the step. In our own tests, three new searches in place of the one, with an earlier and less thorough way of following them up, moved 102 barriers by 4 kJ/mol (6%) on average, 13 of them by over 10, and by at most 26. Converging and vibrating the structures again in a triple-zeta basis on every atom moved 21 smaller cases' barriers by 1.2 kJ/mol (1.4%) on average, and by at most 4. The forces leave out the grid's response. Adding it, on a finer grid, moved 34 structures' free energies by 0.3 kJ/mol on average (0.4% of a typical barrier), and by at most 3.", "separate_reactants": {"about": "The zero of every level is the cluster alone at 1 mol/L, and the etchant together with its waters at 1 mol/L, each in the continuum. Its metal has taken up no more water there, so the other levels include any that it then binds.", "cluster": {"centre": "Ga2", "centre's_charge": 0.8, "centre's_neighbours": [{"atoms": "Ga2–P3", "group": "PH₂, which leaves", "length_ang": 2.327, "bond_order": 0.96, "charge": -0.18}, {"atoms": "Ga2–O1", "group": "OH₂", "length_ang": 2.049, "bond_order": 0.36, "charge": -0.67, "hydrogen_bonds_accepted": 0, "angle_from_the_leaving_atom": 113}, {"atoms": "Ga2–Cl4", "group": "Cl", "length_ang": 2.227, "bond_order": 0.82, "charge": -0.43, "hydrogen_bonds_accepted": 0, "angle_from_the_leaving_atom": 118}, {"atoms": "Ga2–Cl5", "group": "Cl", "length_ang": 2.227, "bond_order": 0.81, "charge": -0.44, "hydrogen_bonds_accepted": 0, "angle_from_the_leaving_atom": 118}], "highest_filled_eV": -9.37, "lowest_empty_eV": 0.41}, "etchant_with_its_waters": {"molecules": "H₃O⁺ + 3 H₂O", "highest_filled_eV": -12.24, "imaginary_modes_counted_as_real_per_cm": ["30i"]}}, "mechanism": "hydrolysis, in which the metal's uptake of water isn't counted as a step of its own", "lowest_path_found": [{"point": "the reactants' complex", "molecules": "GaH₄POCl₂ + H₃O⁺ + 3 H₂O", "free_energy_at_25_C_kJ_per_mol": {"ωB97M-V": 24.8, "PBE0-D3(BJ)": 18.7, "r²SCAN-D4": 19.8, "LC-ωPBE-D3(BJ)": 24.7, "ωB97M-V in C-PCM": 33.7}, "energy_without_thermal_terms_by_ωB97M-V_kJ_per_mol": -47.0, "centre": "Ga2", "centre's_charge": 0.79, "centre's_neighbours": [{"atoms": "Ga2–P5", "group": "PH₂, which leaves", "length_ang": 2.33, "bond_order": 0.96, "charge": -0.18}, {"atoms": "Ga2–O1", "group": "OH₂", "length_ang": 1.985, "bond_order": 0.42, "charge": -0.7, "hydrogen_bonds_accepted": 0, "angle_from_the_leaving_atom": 112}, {"atoms": "Ga2–Cl3", "group": "Cl", "length_ang": 2.229, "bond_order": 0.82, "charge": -0.43, "hydrogen_bonds_accepted": 0, "angle_from_the_leaving_atom": 118}, {"atoms": "Ga2–Cl4", "group": "Cl", "length_ang": 2.258, "bond_order": 0.76, "charge": -0.43, "hydrogen_bonds_accepted": 1, "angle_from_the_leaving_atom": 115}]}, {"point": "saddle 1", "what": "Between the two ends of its descents, H15 moves from O6 to P5.", "unstable_mode_per_cm": "1056i", "that_mode_mostly_changes": ["O6–H15", "P5–H15"], "free_energy_at_25_C_kJ_per_mol": {"ωB97M-V": 62.8, "PBE0-D3(BJ)": 44.5, "r²SCAN-D4": 43.3, "LC-ωPBE-D3(BJ)": 47.1, "ωB97M-V in C-PCM": 57.4}, "energy_without_thermal_terms_by_ωB97M-V_kJ_per_mol": 2.7, "centre": "Ga2", "centre's_charge": 0.85, "centre's_neighbours": [{"atoms": "Ga2–P5", "group": "PH₃, which leaves", "length_ang": 2.351, "bond_order": 0.81, "charge": 0.07}, {"atoms": "Ga2–O1", "group": "OH₂", "length_ang": 1.948, "bond_order": 0.45, "charge": -0.72, "hydrogen_bonds_accepted": 0, "angle_from_the_leaving_atom": 105}, {"atoms": "Ga2–Cl3", "group": "Cl", "length_ang": 2.209, "bond_order": 0.84, "charge": -0.41, "hydrogen_bonds_accepted": 0, "angle_from_the_leaving_atom": 114}, {"atoms": "Ga2–Cl4", "group": "Cl", "length_ang": 2.208, "bond_order": 0.85, "charge": -0.41, "hydrogen_bonds_accepted": 0, "angle_from_the_leaving_atom": 117}], "other_changing_bonds": [{"atoms": "P5–H15", "length_ang": 1.625, "bond_order": 0.62}, {"atoms": "O6–H15", "length_ang": 1.33, "bond_order": 0.32}]}, {"point": "intermediate 1", "what": "an intermediate with the bond whole, and no new group other than water on the metal", "molecules": "GaH₇PO₂Cl₂⁺ + 3 H₂O", "free_energy_at_25_C_kJ_per_mol": {"ωB97M-V": 14.3, "PBE0-D3(BJ)": 16.5, "r²SCAN-D4": 9.6, "LC-ωPBE-D3(BJ)": 6.4, "ωB97M-V in C-PCM": 7.7}, "energy_without_thermal_terms_by_ωB97M-V_kJ_per_mol": -47.1, "centre": "Ga2", "centre's_charge": 0.92, "centre's_neighbours": [{"atoms": "Ga2–P5", "group": "PH₃, which leaves", "length_ang": 2.541, "bond_order": 0.57, "charge": 0.28}, {"atoms": "Ga2–O1", "group": "OH₂", "length_ang": 2.074, "bond_order": 0.35, "charge": -0.69, "hydrogen_bonds_accepted": 0, "angle_from_the_leaving_atom": 179}, {"atoms": "Ga2–Cl3", "group": "Cl", "length_ang": 2.235, "bond_order": 0.79, "charge": -0.43, "hydrogen_bonds_accepted": 0, "angle_from_the_leaving_atom": 91}, {"atoms": "Ga2–Cl4", "group": "Cl", "length_ang": 2.236, "bond_order": 0.78, "charge": -0.44, "hydrogen_bonds_accepted": 0, "angle_from_the_leaving_atom": 90}, {"atoms": "Ga2–O6", "group": "OH₂", "length_ang": 1.93, "bond_order": 0.48, "charge": -0.71, "hydrogen_bonds_accepted": 0, "angle_from_the_leaving_atom": 93}]}, {"point": "saddle 2", "what": "Between the two ends of its descents, Ga2–P5 breaks.", "unstable_mode_per_cm": "77i", "that_mode_mostly_changes": ["Ga2–P5"], "free_energy_at_25_C_kJ_per_mol": {"ωB97M-V": 16.2, "PBE0-D3(BJ)": 22.2, "r²SCAN-D4": 15.6, "LC-ωPBE-D3(BJ)": 13.3, "ωB97M-V in C-PCM": 13.6}, "energy_without_thermal_terms_by_ωB97M-V_kJ_per_mol": -39.3, "centre": "Ga2", "centre's_charge": 1.01, "centre's_neighbours": [{"atoms": "Ga2–P5", "group": "PH₃, which leaves", "length_ang": 3.134, "bond_order": 0.23, "charge": 0.12}, {"atoms": "Ga2–O1", "group": "OH₂", "length_ang": 1.947, "bond_order": 0.46, "charge": -0.71, "hydrogen_bonds_accepted": 0, "angle_from_the_leaving_atom": 175}, {"atoms": "Ga2–Cl3", "group": "Cl", "length_ang": 2.188, "bond_order": 0.86, "charge": -0.39, "hydrogen_bonds_accepted": 0, "angle_from_the_leaving_atom": 82}, {"atoms": "Ga2–Cl4", "group": "Cl", "length_ang": 2.19, "bond_order": 0.86, "charge": -0.39, "hydrogen_bonds_accepted": 0, "angle_from_the_leaving_atom": 81}, {"atoms": "Ga2–O6", "group": "OH₂", "length_ang": 1.923, "bond_order": 0.47, "charge": -0.7, "hydrogen_bonds_accepted": 0, "angle_from_the_leaving_atom": 81}]}, {"point": "the products' complex", "molecules": "GaH₄O₂Cl₂⁺ + H₃P + 3 H₂O", "free_energy_at_25_C_kJ_per_mol": {"ωB97M-V": 7.1, "PBE0-D3(BJ)": 8.7, "r²SCAN-D4": 4.2, "LC-ωPBE-D3(BJ)": 2.0, "ωB97M-V in C-PCM": 8.8}, "energy_without_thermal_terms_by_ωB97M-V_kJ_per_mol": -49.4, "centre": "Ga2", "centre's_charge": 1.1, "centre's_neighbours": [{"atoms": "Ga2–P5", "group": "PH₃, which leaves", "length_ang": 4.304, "bond_order": 0, "charge": 0.07}, {"atoms": "Ga2–O1", "group": "OH₂", "length_ang": 1.915, "bond_order": 0.48, "charge": -0.7, "hydrogen_bonds_accepted": 0}, {"atoms": "Ga2–Cl3", "group": "Cl", "length_ang": 2.177, "bond_order": 0.9, "charge": -0.38, "hydrogen_bonds_accepted": 0}, {"atoms": "Ga2–Cl4", "group": "Cl", "length_ang": 2.179, "bond_order": 0.89, "charge": -0.39, "hydrogen_bonds_accepted": 0}, {"atoms": "Ga2–O8", "group": "OH₂", "length_ang": 1.908, "bond_order": 0.49, "charge": -0.71, "hydrogen_bonds_accepted": 0}]}], "barrier": {"at_25_C_kJ_per_mol": {"ωB97M-V": 62.8, "PBE0-D3(BJ)": 44.5, "r²SCAN-D4": 43.3, "LC-ωPBE-D3(BJ)": 47.1, "ωB97M-V in C-PCM": 57.4}, "range_over_the_methods_kJ_per_mol": 19.5, "that_range_as_percent_of_ωB97M-V's_barrier": 31, "by_ωB97M-V_it_runs": "from the separate reactants to saddle 1", "its_parts_by_ωB97M-V_kJ_per_mol": {"energy_in_a_vacuum": -20.6, "the_continuum": 23.4, "zero_point_energy": 0.5, "thermal_enthalpy": -4.3, "minus_T_times_entropy": 63.8}, "the_same_rise_by_the_structures'_B3LYP-D4_kJ_per_mol": 43.1}, "rates": [{"celsius": 25, "barrier_by_ωB97M-V_kJ_per_mol": 62.8, "log10_of_the_rate_per_second_with_1_mol_per_L_of_etchant": {"ωB97M-V": 1.8, "PBE0-D3(BJ)": 5.0, "r²SCAN-D4": 5.2, "LC-ωPBE-D3(BJ)": 4.5, "ωB97M-V in C-PCM": 2.7}}, {"celsius": 80, "barrier_by_ωB97M-V_kJ_per_mol": 74.3, "log10_of_the_rate_per_second_with_1_mol_per_L_of_etchant": {"ωB97M-V": 1.9, "PBE0-D3(BJ)": 4.6, "r²SCAN-D4": 4.8, "LC-ωPBE-D3(BJ)": 4.2, "ωB97M-V in C-PCM": 2.7}}, {"celsius": 160, "barrier_by_ωB97M-V_kJ_per_mol": 90.9, "log10_of_the_rate_per_second_with_1_mol_per_L_of_etchant": {"ωB97M-V": 2.0, "PBE0-D3(BJ)": 4.2, "r²SCAN-D4": 4.3, "LC-ωPBE-D3(BJ)": 3.9, "ωB97M-V in C-PCM": 2.6}}], "net_reaction": {"about": "That bond's reaction with the neutral reagent, between separate molecules in the continuum with no explicit water, each at 1 mol/L but for water, which is pure. Against eight measured equilibria, ωB97M-V's net reactions are 28 kJ/mol (109%) too favourable for the four in which HF replaces a borate's OH, and 6 (47%) off on average for the rest.", "smiles": "O + [OH2]->[Ga]([PH2])([Cl])[Cl] >> P + [OH][Ga](<-[OH2])([Cl])[Cl]", "free_energy_at_25_C_kJ_per_mol": {"ωB97M-V": -11.9, "PBE0-D3(BJ)": -0.9, "r²SCAN-D4": -11.4, "LC-ωPBE-D3(BJ)": -10.7, "CCSD(T)": -10.5, "ωB97M-V in C-PCM": -12.3}, "energy_without_thermal_terms_by_ωB97M-V_kJ_per_mol": 4.7}, "starts_in_the_search": 11037, "series": ["GaCl₂(H₂O) bound to an element of group V, in which what changes is the group that leaves", "GaCl₂(H₂O)–PH₂ with each etchant"], "structures_ang": {"the separate cluster": ["O 1.525 0.280 0.326", "Ga -0.293 0.586 -0.569", "P -1.892 -0.969 0.095", "Cl 0.382 0.533 -2.691", "Cl -0.582 2.704 0.054", "H 1.925 -0.589 0.137", "H 1.510 0.359 1.298", "H -1.016 -2.069 -0.121", "H -1.558 -0.834 1.471"], "the reactants' complex": ["O -0.677 1.165 -1.025", "Ga 0.763 2.168 -0.096", "Cl 0.285 4.260 -0.699", "Cl 0.173 1.973 2.075", "P 2.881 1.343 -0.607", "O -0.706 -1.900 0.424", "O 1.030 -1.189 2.133", "O -2.531 -0.003 0.546", "O 0.288 -1.190 -1.901", "H -0.323 0.343 -1.463", "H -1.430 0.853 -0.452", "H 2.592 1.240 -1.996", "H 2.509 0.001 -0.320", "H -1.463 -1.239 0.519", "H 0.003 -1.647 1.139", "H -0.294 -1.723 -0.482", "H 0.867 -0.234 2.269", "H 0.906 -1.598 3.005", "H -3.410 -0.192 0.177", "H -2.688 0.379 1.426", "H 1.258 -1.178 -1.965", "H -0.032 -1.630 -2.706"], "saddle 1": ["O 0.199 -0.668 -1.735", "Ga -1.522 0.224 -1.934", "Cl -2.856 -1.378 -2.666", "Cl -1.147 1.759 -3.476", "P -2.052 1.004 0.219", "O -0.312 -0.512 2.049", "O 2.056 0.940 -0.954", "O 1.907 1.035 1.813", "O 0.078 -2.508 0.195", "H 0.943 -0.033 -1.435", "H 0.175 -1.406 -1.058", "H -3.445 0.906 0.388", "H -1.840 2.395 0.228", "H 0.528 0.022 2.030", "H -1.157 0.208 1.317", "H -0.139 -1.296 1.468", "H 2.023 1.026 0.029", "H 1.896 1.834 -1.296", "H 1.762 1.926 2.172", "H 2.715 0.716 2.250", "H 0.860 -3.077 0.289", "H -0.674 -3.118 0.107"], "intermediate 1": ["O 2.101 -0.991 -0.124", "Ga 1.102 0.819 0.049", "Cl 2.682 1.819 -1.175", "Cl 1.229 0.639 2.274", "P -0.145 3.020 0.284", "O -0.341 -0.004 -0.934", "O -2.590 1.269 -1.373", "O 1.108 -3.009 1.336", "O -0.967 -2.454 -0.394", "H 2.161 -1.333 -1.032", "H -0.326 -2.760 0.288", "H 0.642 3.976 0.952", "H -0.521 3.719 -0.879", "H -1.196 0.507 -1.080", "H 1.761 -1.745 0.436", "H -0.584 -0.970 -0.712", "H -2.489 2.032 -1.965", "H -3.028 1.623 -0.582", "H 1.001 -2.831 2.285", "H 1.573 -3.860 1.281", "H -1.332 3.044 1.040", "H -1.841 -2.511 0.024"], "saddle 2": ["O 1.436 -0.853 0.104", "Ga 0.751 0.961 0.269", "Cl 2.169 2.062 -0.982", "Cl 0.734 1.202 2.446", "P -0.596 3.787 0.426", "O -0.917 0.563 -0.603", "O -1.934 -1.652 0.016", "O 0.109 -2.582 1.626", "O 1.206 -1.807 -2.306", "H 1.376 -1.227 -0.837", "H 0.620 -1.235 -2.829", "H 0.394 4.594 1.036", "H -0.892 4.665 -0.645", "H -1.597 1.256 -0.541", "H 0.998 -1.523 0.707", "H -1.356 -0.360 -0.366", "H -1.272 -2.093 0.601", "H -2.033 -2.235 -0.754", "H 0.045 -2.358 2.569", "H 0.388 -3.512 1.597", "H -1.668 4.173 1.268", "H 2.041 -1.826 -2.801"], "the products' complex": ["O -1.610 0.525 0.102", "Ga -0.845 -0.142 1.726", "Cl -1.521 -2.181 2.080", "Cl -1.276 1.318 3.285", "P -1.773 -1.875 -2.102", "O 1.942 2.207 0.704", "O -0.369 2.554 -0.773", "O 1.040 -0.154 1.431", "O 1.880 -1.941 -0.224", "H -1.134 1.368 -0.277", "H 2.249 -2.715 0.231", "H -2.816 -2.825 -1.973", "H -1.867 -1.722 -3.508", "H 2.784 2.212 0.219", "H -1.674 -0.146 -0.630", "H 2.073 2.807 1.457", "H -0.807 3.389 -0.544", "H 0.481 2.551 -0.272", "H 1.378 -0.865 0.778", "H 1.431 0.735 1.159", "H -0.710 -2.811 -2.115", "H 1.143 -2.289 -0.753"]}, "run_times": ["search by a learned potential (OrbMol-v2) plus a model of solvation, 5 runs (13 to 22 atoms): 116 to 1,644 s each on 16 vCPUs (AMD EPYC, Intel Xeon).", "convergence of saddles, with the descents to their ends, by B3LYP-D4 in C-PCM water, in PySCF, 2 runs (22 atoms): 720 to 779 s each on 8 vCPUs (AMD EPYC, Intel Xeon).", "relaxation of the lowest candidates by B3LYP-D4 in C-PCM water, in PySCF, 4 runs (22 atoms): 162 to 451 s each on 8 vCPUs (AMD EPYC, Intel Xeon).", "vibrations by B3LYP-D4 in C-PCM water, in PySCF, 5 runs (22 atoms): 589 to 697 s each on 16 vCPUs (AMD EPYC).", "def2-TZVPD single points in PySCF, in four functionals in SMD water, and in ωB97M-V also in C-PCM and a vacuum, 11 runs (3 to 22 atoms): 18 to 761 s each on 4 vCPUs (AMD EPYC, Intel Xeon).", "search by a learned potential (OrbMol-v2) plus a model of solvation, 4 runs (3 to 9 atoms): 10 to 281 s each on 4 vCPUs (AMD EPYC).", "relaxation of the lowest candidates by B3LYP-D4 in C-PCM water, in PySCF, 5 runs (3 to 13 atoms): 14 to 150 s each on 4 vCPUs (AMD EPYC).", "vibrations by B3LYP-D4 in C-PCM water, in PySCF, 5 runs (3 to 13 atoms): 7 to 290 s each on 4 vCPUs (AMD EPYC, Intel Xeon)."]}